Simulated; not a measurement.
{"formula": "SrLa3VO8", "space_group": "Cmcm", "property": "band gap under pressure", "method": {"name": "r²SCAN, from cells of slightly less and more volume with the shape and atoms relaxed, at 0 K", "program": "dft", "known_error": "In our tests of r²SCAN on nine mostly stiff crystals without moments, the gap's dE/d ln V was on average 1.0 eV from the measured one and its dE/dP 7 meV per GPa, though a soft crystal's error per GPa can be many times that."}, "notes": ["The remaining notes are on the crystal's structure and ground state.", "In our tests on thirteen oxides of pentavalent V, the gap in r²SCAN was from 13% narrower than the measured one to 30% wider, and more often wider."], "caution": "Some of these results are doubtful; see the notes after them.", "structure": {"cell": {"a": 5.924, "b": 18.389, "c": 7.742}, "sites": [["Sr", "4c", 0, 0.218, 0.25], ["La", "4c", 0, 0.0147, 0.25], ["La", "8f", 0, 0.3978, 0.5156], ["V", "4c", 0, 0.8038, 0.25], ["O", "8e", 0.2565, 0, 0], ["O", "8f", 0, 0.2499, 0.5714], ["O", "8g", 0.2446, 0.8557, 0.25], ["O", "8g", 0.25, 0.617, 0.25]], "relaxed_in": "r²SCAN", "starting_structure": "a guess, made by putting other elements into another crystal's structure, and relaxing or resizing it with learned potentials"}, "values": {"gap_slope_with_pressure_meV_per_GPa": -41.4, "gap_slope_with_log_volume_eV": 3.96, "least_direct_gap_slope_with_log_volume_eV": 3.86, "hydrostatic_bulk_modulus_GPa": 95.7}, "ground_state": {"method": "r²SCAN", "program": "dft", "energy_above_hull_meV_per_atom": 0, "band_gap_eV": 2.93, "magnetic_order": "none"}, "notes_on_the_results": {"notes": ["With 2% less and more volume (steps of 0.02 in ln V), and the shape and atoms relaxed, the pressure changes by +2.00 and −1.83 GPa, which is a bulk modulus of 95.7 GPa. Each 1% of volume changes a by 0.29%, b by 0.52% and c by 0.20%.", "The r²SCAN gap changes by −81 meV when squeezed and by +78 meV when stretched, so dE/d ln V is 3.96 eV and dE/dP is −41.4 meV per GPa.", "The least direct gap changes by −76 meV when squeezed and by +78 meV when stretched, so its dE/d ln V is 3.86 eV and its dE/dP is −40.3 meV per GPa.", "Its elastic constants didn't settle whether the structure is mechanically stable, and these results are for it with its symmetry kept."]}, "run_times": {"this_property": ["r²SCAN relaxation in a fixed cell, 6 runs (26 atoms, 120 k-points): from 18 s (3 steps) to 45 s (6 steps) on 16 vCPUs (Intel Xeon), summing to 3.5 min.", "r²SCAN single point with band energies, 3 runs (26 atoms, 24 k-points): from 8 s (bands at 17 k-points) to 10 s (bands at 18 k-points) on 16 vCPUs (Intel Xeon), summing to 27 s.", "Together these used 63 vCPU-minutes."]}}